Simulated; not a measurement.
{"formula": "PtZnSb", "space_group": "F-43m", "property": "optical response and colour of a metal", "method": {"name": "r²SCAN", "program": "dft", "known_error": "In our tests on 21 metals, its reflectance near 633 nm missed the measured one by 4 percentage points in the median, but by 19 to 28 in copper, TiN and AuAl₂, and in an earlier test by 38 in VN."}, "notes": ["The spectrum is that of independent particles, without local fields or spin–orbit coupling. The free electrons' damping isn't calculated, but taken as 0.1 eV. The transitions between bands are smeared by 0.1 eV, and their lifetimes, which would smooth peaks and dips, are left out.", "A reflectance is a flat surface's at normal incidence, and the colour is that of its mirror reflection in daylight. They and ε are means over polarisations. The film is free-standing and has that mean ε, and the sunlight is AM1.5G. The sphere is far smaller than the wavelength, and a value for a range is a mean over photon energy. The dip is the lowest clear local minimum from 390 to 750 nm, and its place is only rough.", "The lowest plasmon is taken as the first energy at which ε₁ rises through zero with an ε₂ under 2, or under 5 if that zero is sharp. The strongest peak of energy loss can lie far higher. Over 8 eV ε₁ often grazes zero, so the plasmon can be many eV wide, and another zero could have counted. Its energy hasn't been tested against measurement."], "values": {"unscreened_plasma_energy_of_free_electrons_eV": 6.67, "lowest_plasmon_eV": 14.83, "interband_onset_eV": null, "reflectance_percent": {"450 nm": 42, "550 nm": 40, "633 nm": 46, "650 nm": 49}, "permittivity_at_633_nm": {"ε1": -2.0, "ε2": 9.7}, "dip_in_reflectance": {"wavelength_nm": 560, "reflectance_percent": 40}, "interband_ε2": {"0.5 eV": 10, "0.75 eV": 18, "1 eV": 15, "1.25 eV": 12, "1.5 eV": 11, "2 eV": 9.1, "3 eV": 15, "5 eV": 5.6}, "plasmonic_quality_−ε1/ε2_at_633_nm": 0.2, "colour_CIELAB": {"L*": 71, "a*": 4, "b*": -1, "C*": 4}, "sunlight_absorbed_by_an_opaque_piece_percent": 39, "daylight_through_a_10_nm_film_percent": 39, "absorption_of_a_small_sphere_in_water_um2_per_um3": {"400 to 700 nm": 19, "700 to 1350 nm": 7.6}, "mean_interband_ε2_from_800_to_2500_nm": 13}, "structure": {"cell": {"a": 6.193}, "sites": [["Pt", "4a", 0, 0, 0], ["Zn", "4c", 0.25, 0.25, 0.25], ["Sb", "4d", 0.75, 0.75, 0.75]], "relaxed_in": "r²SCAN", "starting_structure": "a calculated one from the Alexandria database"}, "ground_state": {"method": "r²SCAN", "program": "dft", "energy_above_hull_meV_per_atom": 55, "magnetic_order": "none"}, "notes_on_the_results": {"notes": ["The mean ε₁ first rises through zero at 2.07 eV, but with an ε₂ of 9.8 that is too damped to count as a plasmon. The lowest zero that is sharp, or has little loss, is the plasmon at 14.83 eV.", "Up to 8 eV, the mean ε₂ of the transitions between bands has local peaks of 18 at 0.8 eV, 15 at 3.0 eV and 9.1 at 6.9 eV. It is already over 1 at 0.3 eV, the lowest energy that is looked at, so no onset is given. A clear window, in which it stays under 1 just above the plasmon, is looked for only where the plasmon lies under 5 eV.", "Between 0.5 and 5 eV, a small sphere of it in water absorbs with its most prominent peak at 4.52 eV, where its cross-section for each volume is 76 μm² per μm³ and ε is −1.7 + 5.8i. The sphere's plasmon needs ε₁ near −3.5 and a small ε₂."]}, "run_times": {"this_property": ["r²SCAN single point with independent-particle optics (3 atoms, 1,024 k-points, 46 bands, k·p interpolation between the k-points): 14 s on 4 vCPUs (AMD EPYC)."]}}